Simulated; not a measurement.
{"formula": "La5Os2O12", "space_group": "C2/m", "property": "electric field gradients and quadrupole couplings", "method": {"name": "r²SCAN", "program": "dft", "known_error": "These runs use the DFT code's usual PAW data, as the ground state did."}, "notes": ["The gradients are for atoms at rest. Vzz is the tensor's principal value of largest size. A coupling is the size of eQVzz/h, for the isotope's tabulated quadrupole moment Q (Stone, IAEA, INDC(NDS)-0833, 2021). A site's number counts its element's sites in the structure's order.", "Spin–orbit coupling is left out, which can move the gradients at and beside Os. In our tests it moved some heavy elements' by next to nothing, and Bi's in Bi₂Se₃ by over half.", "We haven't compared a gradient at Os with measurement, so the known error doesn't cover it.", "The gradients are those of the magnetic state, whose order, uneven filling of the orbitals or slight distortion can give a site a gradient or an asymmetry that the structure's symmetry forbids. Where it makes a site's atoms differ, the largest is given. An NQR line leaves out the hyperfine field of that order, which would split it.", "The gradient at Os depends on how its open d shell is filled, which spin–orbit coupling, left out here, can change. In our tests on four salts of Fe with nearly degenerate d orbitals, the splittings were mostly 1.6 to 3 times too large.", "The remaining notes are on the crystal's structure and ground state.", "The magnetic orders were compared without spin–orbit coupling, which is strong on Os, and can change which is lowest.", "r²SCAN can choose the wrong magnetic order, or give one to a crystal that really has none."], "caution": "Some of these results are doubtful; see the notes after them.", "values": {"sites": {"La1": {"Vzz_1e21_V_per_m2": -24.0, "asymmetry": 0.25, "isotope": "139La", "quadrupole_coupling_size_MHz": 120, "highest_NQR_line_MHz": 25.5}, "La2": {"Vzz_1e21_V_per_m2": 4.01, "asymmetry": 0.25, "isotope": "139La", "quadrupole_coupling_size_MHz": 20.0, "highest_NQR_line_MHz": 4.25}, "La3": {"Vzz_1e21_V_per_m2": 6.85, "asymmetry": 0.35, "isotope": "139La", "quadrupole_coupling_size_MHz": 34.1, "highest_NQR_line_MHz": 7.22}, "Os": {"Vzz_1e21_V_per_m2": -39.0, "asymmetry": 0.88, "Vzz_axis": "towards a neighbouring O", "isotope": "189Os", "quadrupole_coupling_size_MHz": 812, "highest_NQR_line_MHz": 455}, "O1": {"Vzz_1e21_V_per_m2": -12.4, "asymmetry": 0.42, "isotope": "17O", "quadrupole_coupling_size_MHz": 7.71, "highest_NQR_line_MHz": 2.24}, "O2": {"Vzz_1e21_V_per_m2": -7.75, "asymmetry": 1.0, "isotope": "17O", "quadrupole_coupling_size_MHz": 4.8, "highest_NQR_line_MHz": 1.27}, "O3": {"Vzz_1e21_V_per_m2": -1.41, "asymmetry": 0.07, "isotope": "17O", "quadrupole_coupling_size_MHz": 0.875, "highest_NQR_line_MHz": 0.262}, "O4": {"Vzz_1e21_V_per_m2": 6.04, "asymmetry": 0.81, "isotope": "17O", "quadrupole_coupling_size_MHz": 3.74, "highest_NQR_line_MHz": 1.02}}}, "structure": {"cell": {"a": 13.147, "b": 5.79, "c": 7.954, "beta": 107.78}, "sites": [["La", "2a", 0, 0, 0], ["La", "4i", 0.3082, 0, 0.1462], ["La", "4i", 0.3122, 0, 0.6663], ["Os", "4h", 0, 0.2185, 0.5], ["O", "4i", 0.001, 0, 0.6928], ["O", "4i", 0.501, 0, 0.6585], ["O", "8j", 0.1554, 0.2504, 0.0774], ["O", "8j", 0.1576, 0.2438, 0.5776]], "relaxed_in": "r²SCAN", "starting_structure": "a calculated one from the Alexandria database"}, "ground_state": {"method": "r²SCAN", "program": "dft", "energy_above_hull_meV_per_atom": 44, "magnetic_order": "antiferromagnetic"}, "notes_on_the_results": {"notes": ["By Löwdin's projections in the DFT code, Os's d orbitals hold 5.92 electrons, and dxy + dx²−y² − (dxz + dyz)/2 − dz² is −0.25, with z along the axis of Vzz. These counts move charge from anions to cations, so they compare only between sites with like neighbours, and to about 0.03 electron. A positive imbalance makes Vzz more positive, but uneven p orbitals, which aren't counted, often outweigh it.", "Where the asymmetry is near 1, Vzz's sign and axis say little.", "The remaining notes are on the crystal's structure and ground state.", "The ground state's band edges weren't searched for again with spin–orbit coupling, so its gap with that may be too wide.", "Without a U, the gap in r²SCAN of a compound with moments on an open d shell can be several times too narrow."]}, "run_times": {"this_property": ["r²SCAN single point with electric field gradients (38 atoms, 72 k-points, spin-polarised): 1.7 min on 16 vCPUs (Intel Xeon).", "r²SCAN single point (38 atoms, 72 k-points, spin-polarised): 98 s on 16 vCPUs (Intel Xeon).", "Together these used 54 vCPU-minutes."]}}